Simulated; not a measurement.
{"formula": "RbCaZrF7", "space_group": "Cmcm", "property": "Bader charges", "method": {"name": "r²SCAN, with Bader's analysis of the density", "program": "our DFT code", "known_error": "In our tests on over 100 crystals, our DFT code's and VASP's mean charges of an element differed by 0.01 e in the median, and by about 0.3 e at most, in perchlorates, where our DFT code's match a calculation with all the electrons."}, "notes": ["A Bader charge is not an oxidation state: in a salt it's usually smaller, and in an alloy it also counts how the atoms share the space.", "Our own script averages the atoms' charges, and gives any maximum of the density on a bond between two like atoms of a non-metal or metalloid to those atoms.", "The remaining notes are on the crystal's structure and ground state.", "The gap of a halide in r²SCAN is typically 25 to 35% too narrow, by our tests."], "values": {"mean_charges_e": {"Rb": 0.93, "Ca": 1.7, "Zr": 2.89, "F": -0.79}, "mean_basin_volumes_Å3": {"Rb": 27.0, "Ca": 11.3, "Zr": 9.5, "F": 16.0}}, "structure": {"cell": {"a": 6.884, "b": 11.13, "c": 8.542}, "sites": [["Rb", "4a", 0, 0, 0], ["Ca", "4c", 0, 0.3097, 0.25], ["Zr", "4c", 0, 0.6958, 0.25], ["F", "4c", 0, 0.5123, 0.25], ["F", "8f", 0, 0.2938, 0.5134], ["F", "8g", 0.1759, 0.8505, 0.25], ["F", "8g", 0.2068, 0.1435, 0.25]], "relaxed_in": "r²SCAN", "starting_structure": "a calculated one from the Materials Project"}, "ground_state": {"method": "r²SCAN", "program": "our DFT code", "energy_above_hull_meV_per_atom": 0, "magnetic_order": "none"}, "notes_on_the_results": {"notes": ["The basins leave out 2% of the cell, where the density is under 0.001 electrons per bohr³."]}, "run_times": {"this_property": ["Our DFT code, r²SCAN single point with Bader charges (20 atoms, 144 k-points): 34 s on 4 vCPUs (Intel Xeon)."]}}